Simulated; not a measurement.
{"formula": "Pt3Ag2", "space_group": "Cm", "property": "Bader charges", "method": {"name": "r²SCAN, with Bader's analysis of the density", "program": "our DFT code", "known_error": "In our tests on over 100 crystals, our DFT code's and VASP's mean charges of an element differed by 0.01 e in the median, and by about 0.3 e at most, in perchlorates, where our DFT code's match a calculation with all the electrons."}, "notes": ["Sites are numbered by element in the order of the structure's list, and are given only where an element's atoms differ by 0.05 e or more.", "A Bader charge is not an oxidation state: in a salt it's usually smaller, and in an alloy it also counts how the atoms share the space.", "Our own script averages the atoms' charges, and gives any maximum of the density on a bond between two like atoms of a non-metal or metalloid to those atoms.", "Electrons between the atoms, as in an electride, count as an atom's unless the density has a maximum there.", "The values leave out spin–orbit coupling."], "caution": "The crystal's structure or ground state is in some doubt; see the notes after the results.", "values": {"mean_charges_e": {"Pt": -0.15, "Ag": 0.22}, "charges_of_unlike_sites_e": {"Pt1": -0.18, "Pt2": -0.1, "Pt3": -0.1, "Pt4": -0.15, "Pt5": -0.11, "Pt6": -0.25, "Ag1": 0.23, "Ag2": 0.19, "Ag3": 0.3, "Ag4": 0.16}, "mean_basin_volumes_Å3": {"Pt": 16.7, "Ag": 14.6}}, "structure": {"cell": {"a": 23.441, "b": 2.776, "c": 4.896, "beta": 93.83}, "sites": [["Pt", "2a", 0, 0, 0], ["Pt", "2a", 0.0997, 0, 0.7042], ["Pt", "2a", 0.2011, 0, 0.4084], ["Pt", "2a", 0.5026, 0, 0.5026], ["Pt", "2a", 0.6975, 0, 0.9002], ["Pt", "2a", 0.7984, 0, 0.6016], ["Ag", "2a", 0.2995, 0, 0.102], ["Ag", "2a", 0.3988, 0, 0.8014], ["Ag", "2a", 0.6009, 0, 0.2049], ["Ag", "2a", 0.9012, 0, 0.3066]], "relaxed_in": "r²SCAN", "starting_structure": "a calculated one from the Alexandria database"}, "ground_state": {"method": "r²SCAN", "program": "our DFT code", "energy_above_hull_meV_per_atom": 46, "magnetic_order": "none"}, "notes_on_the_results": {"notes": ["The remaining notes are on the crystal's structure and ground state.", "Another structure of this formula, one from Alexandria in space group R-3m, lies 24 meV per atom below the crystal."]}, "run_times": {"this_property": ["Our DFT code, r²SCAN single point with Bader charges (10 atoms, 600 k-points): 21 s on 16 vCPUs (AMD EPYC)."]}}